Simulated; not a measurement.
{"subject": "2H-MoTe₂ with P on 1.56% of the Te sites (4.1×10²⁰ cm⁻³)", "series": ["Dopants on 1.56% of the Te sites of 2H-MoTe₂ (4.1×10²⁰ cm⁻³)", "P on Te in 2H-MoTe₂"], "host": {"name": "2H-MoTe₂", "space_group": "P6_3/mmc", "conventional_vectors_ang": {"a": [3.542, 0.0, 0.0], "b": [-1.771, 3.068, 0.0], "c": [0.0, 0.0, 14.181]}, "about": "Its lattice was relaxed beforehand in our DFT code, with r²SCAN+rVV10. It's the bulk layered crystal, and not a monolayer. Where the cell has several layers, only one holds a dopant.", "conduction_edge_at": "0.58 of the way from Γ to K", "valence_edge_at": "Γ"}, "cell": {"about": "One neutral dopant in a periodic cell with the undoped lattice, so the dopants form an ordered array, all of them substitutional, with no pairs, clusters or compensating defects. It doesn't show whether so much can be dissolved, or how much of it would be active in a real sample. In particular, one neutral dopant can't form a negative DX centre by taking another's electron.", "formula": "Mo32Te63P", "nearest_dopants_apart_ang": 14.2, "vectors_ang": [[7.084, -12.271, 0.0], [-7.084, -12.271, 0.0], [0.0, 0.0, -14.181]]}, "structure": {"method": "r²SCAN+rVV10 in VASP 6.6.1 (our patched build), on a k-mesh of 3×3×3, through Γ, with our own optimiser. PBEsol first relaxed 6 starts with no symmetry in a cell of 72 atoms: the dopant on its site, with its neighbours moved out or in, with a bond broken in either of two ways, and shaken. r²SCAN+rVV10 then relaxed the lowest few there, each with the symmetry that it nearly had, and the best once more with no symmetry and a bond stretched. The lowest, and up to three others that might be lower at this concentration, were then relaxed in this cell. A form with less symmetry is taken only if it's lower by about 0.03 eV. In r²SCAN+rVV10, a dopant whose valence differs from the replaced atom's began with a moment, and unless one is given lost it, or was lower without it. A hybrid's own relaxation, which wasn't run, might trap a carrier that this leaves free.", "site": "Te site, beside 3 Mo", "point_group": "3m", "keeps_the_site's_symmetry": true, "dopant's_move_ang": 0.45, "bonds_ang": ["Mo 2.395", "Mo 2.395", "Mo 2.395"], "moment_bohr_magnetons": 0.98, "the_replaced_atom's_bonds_ang": ["Mo 2.722", "Mo 2.722", "Mo 2.722"], "atoms_near_the_dopant_ang": ["P 0.000 0.000 0.000", "Mo 0.000 1.982 1.346", "Mo -1.716 -0.991 1.346", "Mo 1.716 -0.991 1.346", "Te 0.000 0.000 3.231", "Te -1.751 -3.034 -0.460", "Te 1.752 3.034 -0.460", "Te 1.751 -3.034 -0.460", "Te 3.503 0.000 -0.460", "Te -1.752 3.034 -0.460", "Te -3.503 0.000 -0.460"]}, "lattice_strain": {"method": "r²SCAN+rVV10 in VASP 6.6.1 (our patched build): the doped cell's stress, less the undoped cell's and corrected for the plane waves' cutoff and the forces left on its atoms, over the host's stiffness. This is the strain that would free the cell, to first order, averaged over the dopant's orientations. It includes the free carriers' own effect. The bands below are at the undoped lattice, and the gap's further change is the undoped host's under this strain, in r²SCAN+rVV10.", "known_error": "Against measured lattices, for 17 dopants in Si, Ge, diamond, GaAs, GaSb and two oxides, the median error in the strain over the dopants' density was 0.25 Å³, or 9%, with every sign right, which passed our check. In those oxides, Nb's in SrTiO₃ was 1% too large, and Sn's in In₂O₃ 37% too small. It has no layered host.", "mean_linear_strain_percent": -0.142, "by_axis_percent": {"across c": -0.061, "along c": -0.305}, "linear_strain_over_the_dopants'_density_ang3": -3.5, "gap's_further_change_eV": -0.014}, "bands": {"method": "Each method is a self-consistent run in VASP 6.6.1 (our patched build) on the structure above, with a Gaussian smearing of 0.08 eV and no spin–orbit coupling. Our own script unfolds its orbitals by projecting them on the host's Bloch states. A doped cell's band edge is where most of the weight of the host's edge state has gone, so the dopant's own states may lie in the gap beyond it. Where the dopant splits degenerate states, an edge or valley is the mean of those that fold onto one k-point of the cell. Changes are from the same cell with no dopant, and an edge's own shift is against the mean potential at the cores of the host's atoms beyond the dopant's neighbours. A share on an atom is that of the weight within all the atoms' spheres. Carriers count as free where over half of their orbital (or 35%, if that gives a whole number of them) lies on the host's few states nearest the edge, or nearly all on its nearest dozen, and the edge itself holds some. Two filled orbitals that share one such state evenly count as one. The plane waves reach 330 eV, with the PAW files Mo_sv, P_GW and Te_GW. Levels are from the doped cell's valence edge, and their ranges are over the k-points that were run. The dopant's own are the states with over a quarter of their weight on it, within the energies that were looked at. For these levels, an edge that isn't well defined is taken as the undoped cell's, aligned by the potential at the cores, or, in a cell with no free carriers or partly filled band, as its lowest empty level, if that is higher.", "known_error": "Which of a dopant's carriers are bound, and its own levels, weren't checked against measurements, and one dopant in a cell can't be a mixture of charge states. Mo on 6.25% of In₂O₃'s In sites has no free electrons here in HSE06, though measured Mo-doped films have 2 to 5×10²⁰ cm⁻³. In our tests on F in ZnO and Al in Si, a cutoff of 620 eV with finer grids moved the meta-GGAs' change of gap, Fermi level and mass by at most 1%. For Al in 54 atoms of Si, a finer k-mesh moved HSE06's by 3%, 1% and under 1%. The array's shape matters. For 147 dopants in two shapes of cell, scaled to one concentration, r²SCAN's change of gap differed by a median of 0.012 eV (28% of it), and for one in ten by over 0.04 eV, or more than its own size.", "r²SCAN, a meta-GGA": {"k_mesh": "3×3×3, through Γ", "spin": "It was started with a moment, and the array's moments are all parallel. An edge's level is the two spins' mean.", "outcome": "The dopant mixes so strongly with the host's valence band that its holes are neither clearly free nor clearly bound, so they are given no number, Fermi level or mass.", "moment_bohr_magnetons": {"cell": 0.98, "in_the_dopant's_sphere": 0.16, "in_its_neighbours'": 0.18}, "undoped_gap_eV": 0.878, "conduction_edge": {"shift_eV": 0.026, "weight_kept_percent": 97, "on_the_dopant_percent": 0.3, "minority_spin_over_majority_eV": 0.014}, "valence_edge": {"note": "It isn't well defined, since the dopant spreads its weight over levels that lie well apart.", "split_in_the_minority_spin_between": [{"shift_eV": -0.174, "weight_percent": 49}, {"shift_eV": 0.257, "weight_percent": 49}]}, "gap_between_the_cell's_filled_and_empty_bands_at_the_k_points_run_eV": 0.189, "next_valleys": [{"band": "conduction", "at": "K", "from_the_edge_when_undoped_eV": 0.139, "change_eV": -0.033}, {"band": "valence", "at": "K", "from_the_edge_when_undoped_eV": 0.071, "change_eV": null}], "impurity_bands_in_the_gap": [{"spin": "minority", "mean_eV": 0.27, "range_eV": [0.25, 0.3], "filled_percent": 1, "on_the_dopant_percent": 16, "on_its_neighbours_percent": 19, "can_hold_electrons": 1}], "energies_looked_at_eV": [-1.1, 2.0]}, "TASK, a meta-GGA made for band gaps": {"k_mesh": "3×3×3, through Γ", "spin": "It was started with a moment, and the array's moments are all parallel. An edge's level is the two spins' mean.", "outcome": "The dopant mixes so strongly with the host's valence band that its holes are neither clearly free nor clearly bound, so they are given no number, Fermi level or mass.", "moment_bohr_magnetons": {"cell": 0.98, "in_the_dopant's_sphere": 0.18, "in_its_neighbours'": 0.22}, "undoped_gap_eV": 1.085, "conduction_edge": {"shift_eV": 0.026, "weight_kept_percent": 97, "on_the_dopant_percent": 0.2, "minority_spin_over_majority_eV": 0.016}, "valence_edge": {"note": "It isn't well defined, since the dopant spreads its weight over levels that lie well apart.", "split_in_the_minority_spin_between": [{"shift_eV": -0.187, "weight_percent": 48}, {"shift_eV": 0.272, "weight_percent": 50}]}, "gap_between_the_cell's_filled_and_empty_bands_at_the_k_points_run_eV": 0.195, "next_valleys": [{"band": "conduction", "at": "K", "from_the_edge_when_undoped_eV": 0.027, "change_eV": -0.034}, {"band": "valence", "at": "K", "from_the_edge_when_undoped_eV": 0.038, "change_eV": null}], "impurity_bands_in_the_gap": [{"spin": "minority", "mean_eV": 0.28, "range_eV": [0.26, 0.31], "filled_percent": 1, "on_the_dopant_percent": 16, "on_its_neighbours_percent": 21, "can_hold_electrons": 1}], "energies_looked_at_eV": [-1.1, 2.2]}, "LAK, a meta-GGA made for gaps and bonding": {"k_mesh": "3×3×3, through Γ", "spin": "It was started with a moment, and the array's moments are all parallel. An edge's level is the two spins' mean.", "outcome": "It gives no free carriers.", "moment_bohr_magnetons": {"cell": 0.99, "in_the_dopant's_sphere": 0.16, "in_its_neighbours'": 0.25}, "undoped_gap_eV": 0.942, "conduction_edge": {"shift_eV": 0.026, "weight_kept_percent": 97, "on_the_dopant_percent": 0.3, "minority_spin_over_majority_eV": 0.017}, "valence_edge": {"note": "It isn't well defined, since the dopant spreads its weight over levels that lie well apart.", "split_in_the_minority_spin_between": [{"shift_eV": -0.185, "weight_percent": 46}, {"shift_eV": 0.272, "weight_percent": 52}]}, "gap_between_the_cell's_filled_and_empty_bands_at_the_k_points_run_eV": 0.215, "next_valleys": [{"band": "conduction", "at": "K", "from_the_edge_when_undoped_eV": 0.171, "change_eV": -0.031}, {"band": "valence", "at": "K", "from_the_edge_when_undoped_eV": 0.025, "change_eV": null}], "impurity_bands_in_the_gap": [{"spin": "minority", "mean_eV": 0.29, "range_eV": [0.26, 0.31], "filled_percent": 0, "on_the_dopant_percent": 15, "on_its_neighbours_percent": 20, "can_hold_electrons": 1}], "energies_looked_at_eV": [-1.1, 2.1]}, "no_result": {"HSE06": "It wasn't run in this cell."}}, "run_times": ["PBEsol relaxation of a doped cell in VASP, 8 runs (72 atoms): 781 to 2,230 s each on 8 vCPUs (AMD EPYC, Intel Xeon).", "r²SCAN+rVV10 relaxation of a doped cell in VASP, 3 runs (72 to 96 atoms): 2,130 to 7,726 s each on 32 vCPUs (AMD EPYC).", "r²SCAN bands of the doped cell in VASP (96 atoms): 5,186 s on 32 vCPUs (AMD EPYC).", "r²SCAN bands of the undoped cell in VASP (96 atoms): 1,311 s on 32 vCPUs (AMD EPYC).", "TASK bands of the doped cell in VASP (96 atoms): 3,668 s on 32 vCPUs (AMD EPYC).", "TASK bands of the undoped cell in VASP (96 atoms): 1,072 s on 32 vCPUs (Intel Xeon).", "LAK bands of the doped cell in VASP (96 atoms): 4,086 s on 32 vCPUs (AMD EPYC).", "LAK bands of the undoped cell in VASP (96 atoms): 1,150 s on 32 vCPUs (Intel Xeon).", "r²SCAN+rVV10 stress of the doped cell in VASP (96 atoms): 5,191 s on 32 vCPUs (AMD EPYC).", "r²SCAN+rVV10 stress of the undoped cell in VASP (96 atoms): 1,440 s on 32 vCPUs (AMD EPYC)."]}